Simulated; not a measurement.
{"material": "amorphous SiO₂/largely crystalline HfO₂ with an oxide layer of 50% Na and 50% Nb", "family": "dipole layers between amorphous silica and largely crystalline hafnia", "design": {"dopant": "Na", "codopant": "Nb", "share": 50}, "added_cations_1e14_per_cm2": {"Na": 3.63, "Nb": 3.63}, "method": "Learned potentials made this structure. NEP89 quenched the two films, and PET-MAD relaxed them, and then, with every mass set to 25 u, melted the middle of the stack at 5000 K, held it at 3200 K for 4.5 ps, cooled it to 1400 K in 9 ps and then to 100 K, and relaxed it. r²SCAN at 500 eV (PAW, Γ point, dipole correction) then relaxed it for up to 12 steps, towards 0.12 eV/Å. Atoms tagged 0 stayed where the potentials put them, and those tagged 2 moved as one body. The undoped stacks' and crystalline oxides' values were calculated beforehand in the DFT code, with the same PAW files. A threshold shift is the vacuum step of a blank, which is the same stack with a layer of HfO₂, less this stack's.", "check_against_measurements": "This method missed its check: for six elements, differences between mean shifts were 0.32 V off, where 0.25 was allowed and predicting no change gives 0.44. That supports a large change's direction, and not its size. The other quantities are unchecked. No measured shift was compared for Na. No measured shift was compared for Nb.", "limits": "There is no silicon channel, gate metal or fixed charge, and the layer was put at the interface by hand. The potentials have no explicit long-range electrostatics. PET-MAD's energies favour large dipoles more than r²SCAN's do, so it probably exaggerates differences between layers. The slab's free faces can set its gap. The melt's height is fixed by an assumed volume for each oxide, which the added thickness mostly repeats.", "note": "This is one small glass. Its step scatters from glass to glass by 0.6 to 1.2 V, depending on the layer, so only the mean of many is a prediction. A state's shares are as the DFT code divides it among the atoms, and another division would give other shares.", "zero_of_the_shifts": "The blank only adds HfO₂ to HfO₂, which should shift nothing, yet its vacuum step lies 0.26 ± 0.05 V from that of the stack with no layer, for an unknown cause. So the zero of these shifts is unsure by about that much, and those from the blank were mostly more negative than the measured ones.", "threshold_shift_of_all_cells_V": {"mean": -1.181, "standard_error": 0.086, "cells": 126, "mean_from_the_stack_with_no_layer": -0.92}, "r2SCAN": {"vacuum_step_hafnia_less_silica_eV": 0.371, "slab_gap_eV": 3.573, "highest_filled_state_shares": {"Si": 0.0, "O": 0.95, "Hf": 0.04, "Nb": 0.01, "Na": 0.0}, "lowest_empty_state_shares": {"Si": 0.02, "O": 0.33, "Hf": 0.01, "Nb": 0.64, "Na": 0.0}, "threshold_shift_V": -1.333, "largest_force_left_eV_per_angstrom": 0.08, "dopants": {"Na": {"effective_coordination_number": 3.7, "oxygen_bond_angstrom": 2.331, "share_of_its_oxygens_on_Si": 0.5, "share_of_its_oxygens_on_Hf": 0.42}, "Nb": {"effective_coordination_number": 4.8, "oxygen_bond_angstrom": 1.939, "share_of_its_oxygens_on_Si": 0.24, "share_of_its_oxygens_on_Hf": 0.59}}, "Si_O_Si_bridges": 45, "oxygens_on_one_Si": 6, "O_O_bonds": 0}, "structure_from_the_learned_potentials": {"cell_angstrom": [10.5, 10.5, 29.0], "elements": "Si O Si O O Si Si O Si O O O O Si O Si O O O O Si O Si O O Si Si Si O O O O Si O O Si O O O Si O O O Si O Si O O O O O O O Si Si O O O O O O O Si Si Si O Si O O Si O O Hf Hf Hf Hf Hf O O O Hf Hf O Hf Hf O O O O O O Hf O O O O O O Hf Hf O Hf O O O O O O Hf O O O Hf O Hf O Hf Hf O O O O O Hf O Hf O O O O O Hf Hf O Hf Hf O O O O O O O O O O O O O O Nb O Na O O O Na Nb Nb O O Na Nb Na", "tags": "11110010100100000000010111100001010100101010001010110011000111111111001122212222211122112112121211111212111212122212112122121212122112212111212211111111111111111111", "positions_angstrom": [[7.047, 4.739, 9.116], [5.019, 2.757, 12.309], [3.97, 1.894, 13.238], [10.48, 9.438, 14.562], [0.617, 8.298, 5.771], [5.634, 7.336, 8.452], [5.423, 4.15, 11.607], [6.863, 6.361, 8.901], [9.464, 9.102, 13.377], [8.092, 10.269, 7.847], [0.619, 5.64, 5.907], [5.101, 7.98, 9.81], [3.835, 1.949, 5.281], [0.667, 4.243, 6.737], [4.625, 6.351, 7.626], [8.202, 0.136, 6.253], [4.425, 3.103, 7.522], [7.179, 9.641, 5.441], [0.771, 4.534, 8.335], [8.822, 2.155, 8.482], [4.677, 1.736, 8.361], [5.747, 4.189, 9.977], [8.435, 2.931, 7.115], [2.596, 8.749, 9.359], [2.733, 8.234, 16.092], [2.916, 6.093, 11.504], [3.083, 0.906, 10.7], [1.352, 7.004, 6.367], [7.817, 1.752, 6.13], [5.42, 7.312, 5.279], [9.778, 3.491, 6.415], [0.032, 8.984, 10.261], [3.579, 0.453, 5.924], [8.796, 2.586, 11.886], [2.006, 3.444, 6.304], [3.76, 8.634, 10.447], [9.753, 10.49, 5.772], [1.272, 7.04, 8.0], [3.344, 7.64, 11.659], [5.799, 8.831, 5.846], [4.06, 10.119, 10.986], [2.869, 7.014, 5.818], [2.772, 1.516, 12.168], [7.788, 0.97, 8.896], [6.238, 1.427, 8.685], [0.658, 9.84, 6.269], [8.314, 4.501, 10.096], [2.009, 0.063, 5.714], [0.018, 6.283, 10.285], [0.725, 9.852, 7.878], [7.993, 0.502, 10.409], [9.52, 0.003, 12.458], [3.978, 0.544, 7.502], [3.627, 3.347, 6.126], [10.475, 6.344, 11.93], [1.685, 0.563, 10.012], [5.976, 8.555, 7.439], [4.214, 4.76, 5.528], [7.401, 4.099, 7.638], [1.532, 5.936, 12.413], [9.897, 7.696, 12.609], [3.914, 1.928, 9.77], [8.383, 4.153, 11.694], [1.134, 5.902, 9.154], [8.346, 1.006, 11.927], [4.176, 5.166, 11.953], [1.165, 9.608, 9.42], [9.504, 5.106, 12.373], [4.566, 9.791, 5.363], [4.319, 6.324, 6.023], [2.079, 0.32, 15.474], [2.526, 5.707, 9.975], [6.935, 4.39, 22.189], [9.522, 2.637, 23.287], [4.272, 9.64, 23.28], [2.649, 4.709, 18.198], [9.524, 9.637, 23.285], [8.375, 0.891, 23.713], [5.526, 6.138, 21.704], [2.804, 6.139, 21.9], [1.688, 4.39, 22.191], [5.308, 6.191, 19.54], [4.177, 4.387, 19.61], [0.626, 2.54, 19.241], [9.521, 6.136, 23.287], [5.566, 4.393, 23.664], [6.712, 7.823, 20.047], [1.255, 4.427, 19.987], [0.315, 7.892, 23.653], [7.094, 0.889, 12.912], [6.718, 0.674, 15.907], [1.688, 7.891, 22.184], [9.069, 5.786, 18.604], [8.374, 4.39, 23.715], [3.298, 2.705, 14.416], [0.315, 4.386, 23.661], [1.519, 7.91, 20.07], [8.319, 3.932, 16.3], [2.779, 7.934, 18.253], [5.102, 2.519, 19.65], [6.66, 6.16, 17.97], [6.937, 7.885, 22.185], [1.408, 6.369, 18.051], [2.801, 2.642, 21.904], [9.075, 1.136, 16.295], [1.219, 9.325, 17.921], [9.12, 8.581, 16.903], [0.277, 2.632, 21.705], [7.665, 0.93, 17.996], [8.056, 6.136, 21.893], [4.18, 7.962, 19.802], [5.522, 2.648, 21.704], [6.938, 0.89, 22.186], [2.801, 9.641, 21.892], [0.238, 9.624, 19.65], [5.564, 0.892, 23.652], [10.432, 10.036, 16.494], [5.333, 9.666, 19.566], [8.375, 7.883, 23.713], [9.37, 0.115, 18.683], [8.05, 2.642, 21.899], [3.125, 7.894, 23.71], [6.353, 2.667, 17.994], [4.272, 2.642, 23.29], [9.069, 2.738, 18.638], [1.686, 0.89, 22.186], [6.769, 0.953, 19.958], [3.125, 0.888, 23.711], [4.219, 0.802, 19.761], [0.274, 9.641, 21.7], [5.566, 7.89, 23.656], [7.994, 7.771, 18.329], [7.718, 4.338, 18.264], [3.124, 4.393, 23.721], [4.273, 6.141, 23.289], [0.181, 6.292, 19.611], [5.524, 9.636, 21.697], [7.915, 9.03, 13.899], [3.949, 6.277, 17.966], [6.719, 4.417, 20.048], [0.28, 6.135, 21.706], [1.261, 0.85, 20.099], [0.315, 0.885, 23.659], [8.048, 9.637, 21.903], [3.081, 4.04, 16.388], [4.663, 0.577, 13.882], [4.155, 9.45, 17.75], [5.222, 8.962, 15.024], [0.567, 2.905, 14.98], [6.886, 4.514, 12.272], [3.694, 9.759, 15.92], [6.839, 9.563, 18.135], [0.912, 1.055, 13.534], [4.088, 1.259, 16.643], [0.577, 3.944, 17.528], [2.635, 2.629, 18.449], [8.744, 8.292, 9.388], [9.918, 2.921, 16.404], [6.471, 10.249, 14.398], [9.462, 7.996, 19.718], [0.786, 1.474, 17.305], [5.605, 2.879, 15.825], [2.531, 2.164, 16.415], [2.043, 4.676, 14.453]]}, "structure_after_r2SCAN": {"cell_angstrom": [10.5, 10.5, 29.0], "elements": "Si O Si O O Si Si O Si O O O O Si O Si O O O O Si O Si O O Si Si Si O O O O Si O O Si O O O Si O O O Si O Si O O O O O O O Si Si O O O O O O O Si Si Si O Si O O Si O O Hf Hf Hf Hf Hf O O O Hf Hf O Hf Hf O O O O O O Hf O O O O O O Hf Hf O Hf O O O O O O Hf O O O Hf O Hf O Hf Hf O O O O O Hf O Hf O O O O O Hf Hf O Hf Hf O O O O O O O O O O O O O O Nb O Na O O O Na Nb Nb O O Na Nb Na", "tags": "11110010100100000000010111100001010100101010001010110011000111111111001122212222211122112112121211111212111212122212112122121212122112212111212211111111111111111111", "positions_angstrom": [[7.084, 4.746, 9.115], [5.146, 2.668, 12.199], [4.149, 1.846, 13.221], [10.756, 9.538, 14.468], [0.617, 8.298, 5.771], [5.634, 7.336, 8.452], [5.504, 4.1, 11.58], [6.863, 6.361, 8.901], [9.699, 9.151, 13.343], [8.092, 10.269, 7.847], [0.619, 5.64, 5.907], [5.106, 7.981, 9.802], [3.835, 1.949, 5.281], [0.667, 4.243, 6.737], [4.625, 6.351, 7.626], [8.202, 0.136, 6.253], [4.425, 3.103, 7.522], [7.179, 9.641, 5.441], [0.771, 4.534, 8.335], [8.822, 2.155, 8.482], [4.677, 1.736, 8.361], [5.8, 4.159, 9.95], [8.435, 2.931, 7.115], [2.58, 8.723, 9.382], [3.032, 8.29, 16.021], [2.984, 6.028, 11.482], [3.103, 0.883, 10.724], [1.352, 7.004, 6.367], [7.817, 1.752, 6.13], [5.42, 7.312, 5.279], [9.778, 3.491, 6.415], [-0.009, 8.954, 10.213], [3.579, 0.453, 5.924], [8.9, 2.599, 11.808], [2.006, 3.444, 6.304], [3.76, 8.608, 10.454], [9.753, 10.49, 5.772], [1.272, 7.04, 8.0], [3.385, 7.585, 11.652], [5.799, 8.831, 5.846], [4.08, 10.091, 10.972], [2.869, 7.014, 5.818], [2.883, 1.487, 12.207], [7.788, 0.97, 8.896], [6.238, 1.427, 8.685], [0.658, 9.84, 6.269], [8.37, 4.54, 10.07], [2.009, 0.063, 5.714], [0.101, 6.272, 10.306], [0.725, 9.852, 7.878], [8.046, 0.486, 10.392], [9.685, 0.04, 12.388], [3.978, 0.544, 7.502], [3.627, 3.347, 6.126], [10.578, 6.323, 11.949], [1.686, 0.521, 10.074], [5.976, 8.555, 7.439], [4.214, 4.76, 5.528], [7.401, 4.099, 7.638], [1.62, 5.848, 12.399], [10.098, 7.708, 12.621], [3.894, 1.906, 9.757], [8.458, 4.16, 11.663], [1.177, 5.892, 9.152], [8.477, 1.013, 11.888], [4.246, 5.105, 11.927], [1.152, 9.592, 9.428], [9.549, 5.126, 12.364], [4.566, 9.791, 5.363], [4.319, 6.324, 6.023], [2.343, 0.377, 15.435], [2.589, 5.679, 9.94], [7.328, 4.476, 22.125], [9.916, 2.723, 23.223], [4.666, 9.725, 23.216], [3.026, 4.784, 18.144], [9.918, 9.723, 23.221], [8.769, 0.976, 23.649], [5.919, 6.224, 21.64], [3.198, 6.225, 21.836], [2.082, 4.476, 22.127], [5.689, 6.273, 19.48], [4.568, 4.455, 19.539], [0.996, 2.627, 19.197], [9.915, 6.222, 23.223], [5.96, 4.479, 23.6], [7.1, 7.894, 19.978], [1.628, 4.517, 19.922], [0.709, 7.978, 23.589], [7.231, 0.894, 12.866], [6.994, 0.725, 15.859], [2.082, 7.976, 22.12], [9.445, 5.843, 18.57], [8.768, 4.476, 23.651], [3.591, 2.755, 14.381], [0.709, 4.471, 23.597], [1.903, 8.003, 20.004], [8.697, 4.032, 16.227], [3.147, 8.011, 18.207], [5.527, 2.608, 19.598], [7.029, 6.232, 17.897], [7.331, 7.971, 22.121], [1.783, 6.444, 17.995], [3.195, 2.728, 21.84], [9.408, 1.2, 16.207], [1.582, 9.407, 17.861], [9.49, 8.623, 16.82], [0.671, 2.718, 21.641], [8.032, 1.0, 17.92], [8.45, 6.222, 21.829], [4.562, 8.048, 19.751], [5.916, 2.734, 21.64], [7.332, 0.976, 22.122], [3.195, 9.726, 21.828], [0.61, 9.71, 19.587], [5.958, 0.977, 23.588], [10.78, 10.102, 16.448], [5.704, 9.745, 19.496], [8.769, 7.969, 23.649], [9.746, 0.16, 18.564], [8.444, 2.728, 21.835], [3.519, 7.98, 23.646], [6.73, 2.747, 17.907], [4.666, 2.727, 23.226], [9.444, 2.813, 18.533], [2.08, 0.976, 22.122], [7.169, 1.05, 19.888], [3.518, 0.974, 23.647], [4.624, 0.898, 19.683], [0.668, 9.727, 21.636], [5.959, 7.976, 23.592], [8.374, 7.833, 18.267], [8.082, 4.426, 18.179], [3.518, 4.479, 23.657], [4.667, 6.226, 23.225], [0.559, 6.376, 19.555], [5.918, 9.722, 21.633], [8.166, 9.056, 13.883], [4.322, 6.362, 17.918], [7.111, 4.485, 19.978], [0.674, 6.221, 21.642], [1.622, 0.934, 20.034], [0.709, 0.971, 23.595], [8.442, 9.723, 21.839], [3.487, 4.098, 16.354], [4.835, 0.527, 13.866], [4.509, 9.512, 17.671], [5.505, 8.953, 14.976], [0.928, 2.951, 14.936], [6.956, 4.489, 12.242], [3.975, 9.817, 15.851], [7.217, 9.634, 18.08], [1.064, 1.094, 13.552], [4.366, 1.301, 16.585], [0.969, 4.017, 17.438], [2.963, 2.705, 18.398], [8.636, 8.285, 9.521], [10.265, 2.992, 16.358], [6.721, 10.252, 14.386], [9.847, 8.074, 19.636], [1.107, 1.551, 17.274], [5.853, 2.952, 15.783], [2.827, 2.235, 16.384], [2.376, 4.729, 14.472]]}, "run_times": ["melt and quench of 2 cells with the learned potential PET-MAD, 64 runs (164 atoms): 2,143 to 8,063 s each on 4 vCPUs (AMD EPYC, Intel Xeon).", "r²SCAN relaxation, 127 runs (164 atoms): 98 to 1,112 s each on 16 vCPUs (AMD EPYC, Intel Xeon).", "HSE06 single point, 3 runs (164 atoms): 463 to 929 s each on 16 vCPUs (AMD EPYC, Intel Xeon)."]}